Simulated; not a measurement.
{"formula": "ZnGeSe2", "space_group": "P3m1", "property": "relaxed structure and formation energy", "method": {"name": "r²SCAN+rVV10", "program": "dft", "known_error": "On layered crystals in our tests, it missed measured formation enthalpies by 0.08 eV per atom and volumes by 1.9% on average. Its competing phases and elements may have used one too. Put on one zero, their energies agreed within 0.13 meV per atom in nine of ten, but about one magnetic run in fifty ended in another state."}, "notes": ["A learned potential took the relaxation's first steps, and DFT finished it. No distortion of lower symmetry was looked for, except any that an order of spins or orbitals brings, so the crystal may be unstable against one.", "The hull is built from a list of measured and predicted phases of these elements, in the same method. Most of those were relaxed by a learned potential and then loosely by DFT, which in a few left the potential's cell as it was.", "A label such as Se1 counts that element's sites, in the structure's order.", "The formation energy is relative to hcp Zn, diamond Ge and trigonal Se.", "Our list of phases has no other structure of this formula, so none was compared.", "The gap in r²SCAN+rVV10 is typically 20 to 30% too narrow, by our tests."], "structure": {"cell": {"a": 3.956, "c": 6.824}, "sites": [["Zn", "1a", 0, 0, 0], ["Ge", "1b", "1/3", "2/3", 0.4452], ["Se", "1a", 0, 0, 0.6378], ["Se", "1c", "2/3", "1/3", 0.1261]], "relaxed_in": "r²SCAN+rVV10", "before_relaxation": {"source": "a calculated one from the Alexandria database", "space_group": "P3m1", "cell": {"a": 4.017, "c": 6.903}, "sites": [["Zn", "1a", 0, 0, 0], ["Ge", "1b", "1/3", "2/3", 0.4452], ["Se", "1a", 0, 0, 0.6367], ["Se", "1c", "2/3", "1/3", 0.1291]]}}, "values": {"formation_energy_eV_per_atom": -0.453, "energy_above_hull_meV_per_atom": 82, "cohesive_energy_eV_per_atom": 3.24, "band_gap_eV": 1.3, "gap_is_direct": false, "least_direct_gap_eV": 1.58, "density_g_per_cm3": 5.31, "volume_Å3_per_atom": 23.12, "magnetic_order": "none", "dimensions_of_bonding": 2, "is_polar": true, "nearest_neighbours_Å": {"Zn–Se": 2.44, "Ge–Se": 2.63}, "neighbours": {"Zn": "4 Se (3 at 2.44 and 1 at 2.47 Å) [ZnSe₄ tetrahedron]", "Ge": "6 Se (3 at 2.63 and 3 at 3.16 Å)", "Se1": "1 Zn at 2.47 Å and 3 Ge at 2.63 Å", "Se2": "3 Zn at 2.44 Å and 3 Ge at 3.16 Å"}, "shortest_distances_of_other_pairs_Å": {"Zn–Ge": 3.8, "Zn–Zn": 3.96, "Ge–Ge": 3.96}, "lowest_mixture_of_other_formulas": [{"formula": "GeSe", "space_group": "R-3m", "share_of_atoms": 0.5, "formation_energy_eV_per_atom": -0.242, "structure_is_from": "Alexandria"}, {"formula": "ZnSe", "space_group": "F-43m", "share_of_atoms": 0.5, "formation_energy_eV_per_atom": -0.828, "structure_is_from": "the Materials Project"}], "energy_above_that_mixture_meV_per_atom": 82}, "notes_on_the_results": {"notes": ["Through its 4 Se, Zn shares edges with 3 Ge, and corners with 6 Zn (Zn–Se–Zn 108°) and 6 Ge. Through its 6 Se, Ge shares edges with 3 Zn and 6 Ge, and corners with 6 Zn.", "The strongest bonds, judged by their lengths, form layers, and the shortest contact between those is Ge–Se at 3.16 Å. The longer bonds between the layers would make it count as three-dimensional if all were about 0.1 Å shorter, so calling it layered says little about how firmly the layers hold.", "The GeSe in the mixture lies 29 meV per atom below a measured form, which is in space group Pnma (COD 1528768).", "No moments survive from a start with parallel spins.", "The band gap is indirect, from a point near k = (0.06, 0.06, 0.5) to Γ. The least direct gap lies at A. Here k is in the reciprocal axes of the conventional cell."]}, "run_times": {"relaxation_and_ground_state": ["The learned potential PET-MAD, first guess at the structure, which DFT may not use (4 atoms): 15 s on 4 vCPUs (AMD EPYC).", "r²SCAN+rVV10 single point (4 atoms, 144 k-points, spin-polarised): 11 s on 4 vCPUs (AMD EPYC).", "r²SCAN+rVV10 relaxation, 2 runs (4 atoms): 14 s (144 k-points, 8 steps) and 23 s (450 k-points, 6 steps) on 4 vCPUs (AMD EPYC).", "r²SCAN+rVV10 single point with band energies, 3 runs (4 atoms, 144 k-points): from 6 s (bands at 12 k-points) to 7 s (bands at 31 k-points) on 4 vCPUs (AMD EPYC), summing to 20 s.", "Together these used 5.5 vCPU-minutes."]}}